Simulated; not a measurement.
{"property": "XPS core-level shifts at a defect", "host": "zinc-blende ZnS", "formula": "ZnS", "space_group": "F-43m", "defect": "a vacancy of Zn next to a vacancy of Zn", "symbol": "v_Zn–v_Zn(-2)", "charge": -2, "series": ["Core-level shifts of the host's atoms around native defects in zinc-blende ZnS"], "method": "Every value is calculated by DFT, and not measured, in the plane-wave PAW program VASP 6.6.1. The cell has 216 sites, on a lattice from r²SCAN in our DFT code, with one mean-value k-point, a cutoff of 320 eV, a finer grid for the density than usual and the PAW files S_GW and Zn. The start is the lowest state of this charge in an earlier search of many sites, shapes and spins, in r²SCAN and HSE06. Its relaxation is in the meta-GGA r²SCAN, as a closed shell. That state's bonds, charges and core levels are used to choose at most three atoms, within 5.5 Å of the defect. On that structure, r²SCAN, the screened hybrid HSE06 and the GGA PBEsol give each one's binding energy as the difference of two total energies (ΔSCF), without and with a whole core hole. Its electron leaves the cell, the valence electrons relax, and the atoms and the other core electrons are held. The hole has no spin, and there is no spin–orbit coupling. Such an energy holds a constant of the PAW file, so only its shift is given, from a reference in the same supercell. Our own code aligns each cell with the perfect one by its far atoms' core levels, and takes out the potential of a charged defect's images, as Kumagai and Oba's point charges (Phys. Rev. B 89, 195205) in the crystal's calculated static permittivity. Bader charges are from critic2, with the smooth valence density summed in the whole density's basins, so they can differ from all-electron ones. The warm-ups start from neutral atoms' density, which in a charged cell draws a harmless warning from VASP's mixer (BRMIX).", "definitions": "A positive shift is to a higher binding energy. It's that between two peaks of one sample, with one Fermi level, in the limit of few defects. A defect that moves the Fermi level also moves all the peaks together, which isn't counted. A charged defect's own potential is counted, with no screening by free carriers or by a nearby defect of the other sign. The initial-state part is from the Kohn–Sham core level in the ground state, and the screening part is the rest, which is negative where the electrons screen the hole better than at the reference. The final state is the one that an SCF with a closed shell reached, and there are no satellites, widths or intensities. Few atoms lie beside a dilute defect, so a shift doesn't show that its peak could be seen. A small v is a vacancy.", "lab_check": "This method missed its lab check, whose mark was a mean miss of 25%. On 36 shifts of a host's atom with one or two known bonds changed, r²SCAN's mean miss was 0.63 eV, or 56% of the measured shifts' mean size (59% in HSE06 and 52% in PBEsol). Of the 34 that were measured at 0.3 eV or more, it gave 33 the right sign and 1 almost no shift, but it gave the smaller shift of Si–H in silicon the wrong sign. All are lines of O, C, Si, Ge or As, so no metal's line was checked, and none was measured at a lone defect in a bulk crystal. They are of the same bond at a surface, at an interface or in a film, where its strain, screening and charge differ. Our shift was too large in 13 of the 14 where our defect was charged (mostly O–H), and too small in 15 of the 22 where it was neutral. On 6 shifts between two forms of a guest, mostly in heavily doped or implanted samples, r²SCAN's mean miss was 2.55 eV (89%), with every sign right. Most of that miss is from two shifts in SiO₂ between forms of opposite charge, which it made about 2.5 times too large.", "known_error": "In our tests in r²SCAN, a cell about twice as large moved 35 shifts at 16 charged defects by a mean 0.02 eV (1.5% of their mean size) and at most 0.08, and 12 shifts at 6 neutral ones by a mean 0.04 eV (6%) and at most 0.15, at a deep defect in silicon. A cutoff of 600 eV with harder PAW files for the light elements moved 20 shifts by a mean 0.01 eV (0.7%). Like atoms' core levels in the perfect cells differ by up to 0.04 eV, and mostly by under 0.01, so a shift of under 0.1 eV means little. Searching 61 defects again, with three times the random moves, found a lower state at 7 of their 183 stable charges (4%).", "notes": ["In our tests on a few gas molecules, the frozen core of this PAW file for S made S 2p shifts about 6% larger than all-electron ΔSCF's in PySCF."], "lines": [{"line": "S 2p", "atom": "S1", "which": "the S whose bonds the defect changes most, or one of several such, which is on or near a site of its own, 1.7 Å from the nearest part of the defect", "neighbours_in_r²SCAN": "1 S at 2.13 Å and 2 Zn at 2.38 Å", "Bader_charge_in_r²SCAN_e": -0.41, "against": "the line of S in the perfect crystal", "shift_eV": {"r²SCAN": -0.03, "HSE06": 0.02, "PBEsol": -0.09}, "agreement_between_methods": "The three methods agree that it's within 0.1 eV of zero. They span 0.11 eV.", "parts_in_r²SCAN_eV": {"initial_state": -0.02, "screening": -0.01}, "alignment_and_images_included_in_r²SCAN_eV": -0.63, "reference_sites_in_r²SCAN": [{"neighbours": "4 Zn at 2.33 Å", "Bader_charge_e": -0.94}]}, {"line": "Zn 2p", "atom": "Zn19", "which": "the Zn whose bonds the defect changes most, or one of several such, which is on or near a site of its own, 4.1 Å from the nearest part of the defect", "neighbours_in_r²SCAN": "3 S at 2.25 to 2.28 Å", "Bader_charge_in_r²SCAN_e": 0.91, "against": "the line of Zn in the perfect crystal", "shift_eV": {"r²SCAN": 0.21, "HSE06": 0.25, "PBEsol": 0.15}, "agreement_between_methods": "The three methods agree on the sign. They span 0.10 eV, or 49% of their mean size.", "parts_in_r²SCAN_eV": {"initial_state": 0.18, "screening": 0.03}, "alignment_and_images_included_in_r²SCAN_eV": -0.58, "reference_sites_in_r²SCAN": [{"neighbours": "4 S at 2.33 Å", "Bader_charge_e": 0.94}]}, {"line": "S 2p", "atom": "S4", "which": "of the S at and around the defect, the one with the largest initial-state shift, which is on or near a site of its own, 2.2 Å from the nearest part of the defect", "neighbours_in_r²SCAN": "3 Zn at 2.25 to 2.28 Å", "Bader_charge_in_r²SCAN_e": -0.9, "against": "the line of S in the perfect crystal", "shift_eV": {"r²SCAN": -1.68, "HSE06": -1.72, "PBEsol": -1.58}, "agreement_between_methods": "The three methods agree on the sign. They span 0.14 eV, or 8% of their mean size.", "parts_in_r²SCAN_eV": {"initial_state": -1.72, "screening": 0.04}, "alignment_and_images_included_in_r²SCAN_eV": -0.62, "reference_sites_in_r²SCAN": [{"neighbours": "4 Zn at 2.33 Å", "Bader_charge_e": -0.94}]}], "structure_in_r²SCAN": {"shape": "A 4-fold site of Zn is empty. A 4-fold site of Zn is empty. The two empty sites are 3.81 Å apart. Of the host's other atoms, these have drawn together: S–S from 3.81 to 2.13 Å. Of the host's other atoms, these have drawn apart: Zn–S from 2.33 to 3.50 Å.", "largest_force_eV_per_Å": 0.03, "triplet_above_the_closed_shell_at_this_structure_and_k_point_eV": 2.24, "nearest_and_most_shifted_atoms": {"columns": "atom, x, y and z (Å from the defect's middle), Bader charge (e), and initial-state shift (eV; S 2p and Zn 2p) from its own site in the perfect crystal, or for one of the defect's own atoms from its reference", "rows": ["S1 -0.634 1.420 -0.634 -0.41 -0.02", "S2 -2.139 1.505 -2.139 -0.50 +0.11", "S3 2.608 1.285 2.609 -0.90 -1.54", "S4 0.041 -1.276 2.608 -0.90 -1.72", "S5 2.608 -1.277 0.040 -0.90 -1.72", "S6 -2.656 -1.329 -0.037 -0.90 -1.69", "S7 -0.037 -1.331 -2.657 -0.90 -1.69", "Zn8 1.277 -2.604 3.949 +0.93 -0.95", "Zn9 3.949 -2.605 1.277 +0.93 -0.95", "Zn10 3.955 0.053 3.955 +0.93 -0.86", "Zn11 3.968 2.613 1.390 +0.93 -0.84", "Zn12 1.389 2.613 3.969 +0.93 -0.84", "Zn13 -1.283 -0.050 3.954 +0.92 -0.94", "Zn14 3.954 -0.051 -1.283 +0.92 -0.94", "Zn15 -1.429 2.683 1.224 +0.93 -0.61", "Zn16 1.224 2.683 -1.428 +0.93 -0.61", "Zn17 -1.329 -2.583 1.340 +0.93 -1.25", "Zn18 1.341 -2.584 -1.330 +0.93 -1.25", "Zn19 -4.252 -0.313 -4.252 +0.91 +0.18"]}, "primitive_cell_Å": ["2.6951 -2.6951 0.0000", "-2.6951 0.0000 -2.6951", "2.6951 2.6951 0.0000"], "supercell_matrix": [[-3, 0, 3], [-3, 0, -3], [-3, -6, -3]], "nearest_image_Å": 16.2}, "run_times": ["r²SCAN relaxation in VASP, with core levels and a triplet's single point (214 atoms): 1,389 s on 16 vCPUs (Intel Xeon).", "r²SCAN relaxation of the perfect cell in VASP, with core levels (216 atoms): 794 s on 16 vCPUs (Intel Xeon).", "r²SCAN single point in VASP, and its Bader charges in critic2, 2 runs (214 to 216 atoms): 994 to 1,267 s each on 16 vCPUs (AMD EPYC, Intel Xeon).", "r²SCAN single points without a core hole and with each, in VASP, from a semilocal warm-up, 3 runs (214 to 216 atoms): 1,336 to 5,738 s each on 16 vCPUs (AMD EPYC, Intel Xeon).", "HSE06 single point without a core hole, in VASP, from a semilocal warm-up, 2 runs (214 to 216 atoms): 3,442 to 3,733 s each on 16 vCPUs (AMD EPYC, Intel Xeon).", "HSE06 single point with a core hole, in VASP, from a semilocal warm-up, 5 runs (214 to 216 atoms): 3,780 to 5,500 s each on 16 vCPUs (AMD EPYC, Intel Xeon).", "PBEsol single points without a core hole and with each, in VASP, from a semilocal warm-up, 3 runs (214 to 216 atoms): 1,178 to 2,551 s each on 16 vCPUs (AMD EPYC, Intel Xeon).", "PBEsol single point without a core hole, in VASP, from a semilocal warm-up (216 atoms): 475 s on 16 vCPUs (AMD EPYC)."]}